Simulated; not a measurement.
{"formula": "La3YPt4", "space_group": "P-1", "property": "electric field gradients and quadrupole couplings", "method": {"name": "r²SCAN", "program": "dft", "known_error": "These runs use's own PAW data, which differ from the ground state's."}, "notes": ["The gradients are for atoms at rest. Vzz is the tensor's principal value of largest size. A coupling is the size of eQVzz/h, for the isotope's tabulated quadrupole moment Q (Stone, IAEA, INDC(NDS)-0833, 2021). A site's number counts its element's sites in the structure's order.", "Spin–orbit coupling is left out, which can move the gradients at and beside Pt. In our tests it moved some heavy elements' by next to nothing, and Bi's in Bi₂Se₃ by over half.", "At La1, La2, La3 and Y, a coarser mesh of k-points may change the gradient by up to a quarter, or by 0.04 × 10²¹ V/m² where it is small."], "caution": "Some of these results are doubtful; see the notes after them.", "values": {"sites": {"La1": {"Vzz_1e21_V_per_m2": 4.0, "asymmetry": 0.73, "isotope": "139La", "quadrupole_coupling_size_MHz": 19.9, "highest_NQR_line_MHz": 4.03}, "La2": {"Vzz_1e21_V_per_m2": -2.94, "asymmetry": 0.81, "isotope": "139La", "quadrupole_coupling_size_MHz": 14.6, "highest_NQR_line_MHz": 2.92}, "La3": {"Vzz_1e21_V_per_m2": 3.27, "asymmetry": 0.71, "isotope": "139La", "quadrupole_coupling_size_MHz": 16.3, "highest_NQR_line_MHz": 3.3}, "Y": {"Vzz_1e21_V_per_m2": 1.62, "asymmetry": 0.94}, "Pt1": {"Vzz_1e21_V_per_m2": 16.4, "asymmetry": 0.21, "Vzz_axis": "at 80° to its shortest bond (to Y)"}, "Pt2": {"Vzz_1e21_V_per_m2": 14.9, "asymmetry": 0.95, "Vzz_axis": "at 63° to its shortest bond (to Y)"}, "Pt3": {"Vzz_1e21_V_per_m2": 16.8, "asymmetry": 0.42, "Vzz_axis": "at 87° to its shortest bond (to Pt)"}, "Pt4": {"Vzz_1e21_V_per_m2": 15.9, "asymmetry": 0.45, "Vzz_axis": "at 87° to its shortest bond (to Pt)"}}}, "structure": {"cell": {"a": 7.385, "b": 7.386, "c": 7.877, "alpha": 74.52, "beta": 74.54, "gamma": 75.44}, "sites": [["La", "2i", 0.2366, 0.4904, 0.3158], ["La", "2i", 0.2588, 0.013, 0.6839], ["La", "2i", 0.2621, 0.0123, 0.1796], ["Y", "2i", 0.2387, 0.4897, 0.8203], ["Pt", "2i", 0.031, 0.7768, 0.0408], ["Pt", "2i", 0.0395, 0.7818, 0.5527], ["Pt", "2i", 0.4635, 0.711, 0.958], ["Pt", "2i", 0.4677, 0.7109, 0.4535]], "relaxed_in": "r²SCAN", "starting_structure": "a guess, made by putting other elements into another crystal's structure, and relaxing or resizing it with learned potentials"}, "ground_state": {"method": "r²SCAN", "program": "dft", "energy_above_hull_meV_per_atom": 11, "magnetic_order": "none"}, "notes_on_the_results": {"notes": ["By Löwdin's projections in the DFT code, Pt1's d orbitals hold 9.03 electrons, and dxy + dx²−y² − (dxz + dyz)/2 − dz² is −0.01, with z along the axis of Vzz; Pt3's d orbitals hold 9.03 electrons, and dxy + dx²−y² − (dxz + dyz)/2 − dz² is −0.02, with z along the axis of Vzz; Pt4's d orbitals hold 9.04 electrons, and dxy + dx²−y² − (dxz + dyz)/2 − dz² is −0.03, with z along the axis of Vzz. These counts move charge from anions to cations, so they compare only between sites with like neighbours, and to about 0.03 electron. A positive imbalance makes Vzz more positive, but uneven p orbitals, which aren't counted, often outweigh it.", "The gradient at Pt1, Pt2, Pt3 and Pt4 is what is left of large parts that cancel.", "We haven't compared a gradient at Pt1, Pt2, Pt3 and Pt4 with measurement, so the known error doesn't cover it.", "Where the asymmetry is near 1, Vzz's sign and axis say little."]}, "run_times": {"this_property": ["r²SCAN single point with electric field gradients (16 atoms, 539 k-points): 90 s on 16 vCPUs (Intel Xeon).", "r²SCAN single point with electric field gradients on a coarser k-mesh as a check (16 atoms, 252 k-points): 95 s on 16 vCPUs (Intel Xeon).", "r²SCAN single point (16 atoms, 252 k-points): 52 s on 16 vCPUs (AMD EPYC).", "Together these used 63 vCPU-minutes."]}}